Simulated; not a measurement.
{"formula": "Sr2GeS8O28", "space_group": "P2_1/c", "property": "refractive index and optical absorption", "method": {"name": "r²SCAN by independent particles, moved to HSE06's gap, without excitons, local fields, phonons or spin–orbit coupling", "program": "dft", "known_error": "In our tests on 54 crystals with direct gaps over 1.2 eV, it missed the refractive index measured below the gap by 3% on average, while Abbe numbers were about a quarter too high, and absorption near the edge was often only half the measured."}, "notes": ["The remaining notes are on the crystal's structure and ground state.", "The gap in r²SCAN is typically 20 to 30% too narrow, by our tests."], "values": {"refractive_index_at_long_wavelengths": 1.57, "electronic_permittivity": 2.48, "refractive_index_at_589_nm": 1.59, "birefringence_at_long_wavelengths": 0.003, "birefringence_at_589_nm": 0.004, "abbe_number": 73, "onset_of_direct_absorption_at_1_per_μm_eV": 6.55, "onset_above_band_gap_eV": 0.81, "onset_of_direct_absorption_at_10_per_μm_eV": 7.97, "direct_absorption_at_589_nm_per_μm": 0, "efficiency_of_an_ideal_solar_cell_0.5_μm_thick_by_direct_absorption_percent": 0.0}, "structure": {"cell": {"a": 7.005, "b": 13.101, "c": 13.39, "beta": 114.04}, "sites": [["Sr", "4e", 0.3555, 0.1359, 0.6589], ["Ge", "2a", 0, 0, 0], ["S", "4e", 0.1246, 0.7201, 0.5883], ["S", "4e", 0.1853, 0.5284, 0.895], ["S", "4e", 0.2654, 0.0833, 0.2291], ["S", "4e", 0.2801, 0.1505, 0.9397], ["O", "4e", 0.0354, 0.6972, 0.0147], ["O", "4e", 0.0368, 0.0431, 0.6578], ["O", "4e", 0.0439, 0.1865, 0.8614], ["O", "4e", 0.081, 0.0223, 0.1492], ["O", "4e", 0.1419, 0.6258, 0.5276], ["O", "4e", 0.2188, 0.0826, 0.3336], ["O", "4e", 0.2489, 0.1885, 0.1977], ["O", "4e", 0.2457, 0.0604, 0.0013], ["O", "4e", 0.2661, 0.0063, 0.5062], ["O", "4e", 0.3079, 0.6037, 0.8695], ["O", "4e", 0.311, 0.7364, 0.6838], ["O", "4e", 0.3631, 0.1196, 0.8637], ["O", "4e", 0.3821, 0.2313, 0.0139], ["O", "4e", 0.4583, 0.0323, 0.2492]], "relaxed_in": "r²SCAN", "starting_structure": "a calculated one from the Materials Project"}, "ground_state": {"method": "r²SCAN", "program": "dft", "energy_above_hull_meV_per_atom": 0, "magnetic_order": "none"}, "notes_on_the_results": {"notes": ["Every transition is moved up by 1.25 eV, which makes the least direct gap 5.73 eV, as in HSE06. That is also its band gap.", "The transition across r²SCAN's least direct gap, at Γ, is forbidden or nearly so: its Kane energy 2|p|²/m is under 0.01 eV. No transition at that point up to 3.0 eV higher has a mean Kane energy of 1 eV.", "Direct absorption that is under 1 per μm, but can still matter in a thick piece, begins at the least direct gap of 5.73 eV.", "Some polarisation reaches 1 per μm at 6.52 eV, and at 6.62 eV all of them do, a spread of 0.10 eV. The first polarisation lies nearly perpendicular to the ab plane and the last along b, 90° apart.", "Up to 13 eV, the mean ε₂, smoothed, has peaks of 0.27 at 6.7 eV, 0.20 at 7.2 eV, 0.48 at 8.0 eV and 3.1 at 11.1 eV.", "The onsets share the error of HSE06's gap. In our tests on crystals other than halides to which it gave 4 to 6 eV, HSE06 missed 14 measured band gaps by 0.4 eV on average, nearly always too narrow, and 28 edges of absorption by as much, either way."]}, "run_times": {"this_property": ["HSE06 single point with band energies (78 atoms, 4 k-points, bands at 6 k-points): 90 s on 32 vCPUs (AMD EPYC).", "r²SCAN single point with independent-particle optics, 2 runs (78 atoms, 20 k-points): 76 s (1 k-point for the optics, 155 empty bands) and 35 min (256 empty bands) on 16 vCPUs (AMD EPYC).", "Together these used 11 vCPU-hours."]}}